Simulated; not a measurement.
{"material": "amorphous Co₅₄Zr₂₀Fe₁₉B₇", "nominal_atomic_percent": {"B": 7.0, "Co": 54.0, "Fe": 19.0, "Zr": 20.0}, "how_its_cells_were_made": "The learned potential PET-OMat-S 1.0 cooled 4 melts of about 100 atoms (starting temperature 3300 to 3500 K) at 90 to 96 K/ps, with its pressure corrected to DFT's, to 45% of their starting temperature, and then to 300 K in a few ps. VASP, in r²SCAN at one k-point, with collinear spin from a ferromagnetic start, then relaxed each glass's atoms and volume at 0 K. So fast a quench leaves more disorder than a real glass has, and the composition may really crystallise or unmix.", "cell": "Number 1 of 4. One cell's values scatter about the glass's.", "atoms_in_the_cell": {"B": 7, "Co": 53, "Fe": 19, "Zr": 20}, "structure": {"method": "A learned potential's quench, relaxed in r²SCAN by VASP.", "cubic_cell_side_angstrom": 10.867, "positions_angstrom": {"B": [[4.27, 2.58, 2.55], [10.14, 1.73, 4.26], [6.29, 4.1, 4.21], [8.03, 9.18, 3.09], [9.73, 6.15, 0.95], [7.15, 7.73, 10.35], [3.64, 7.3, 9.71]], "Co": [[9.46, 1.9, 2.35], [0.94, 1.35, 3.23], [8.88, 9.19, 5.06], [6.96, 9.39, 6.48], [4.37, 9.52, 6.68], [10.31, 5.49, 7.34], [4.04, 3.25, 7.54], [3.85, 1.08, 6.36], [8.14, 4.56, 8.06], [7.09, 5.58, 3.07], [4.24, 9.15, 1.47], [0.54, 5.59, 2.44], [0.45, 8.98, 5.64], [6.74, 5.88, 9.54], [8.59, 0.18, 9.82], [6.76, 1.2, 10.79], [4.06, 3.31, 0.69], [8.94, 2.28, 0.06], [2.81, 5.83, 3.83], [8.23, 0.52, 7.06], [1.95, 5.95, 8.72], [7.65, 6.24, 0.9], [3.25, 1.07, 8.48], [10.53, 3.87, 8.99], [3.5, 5.59, 6.67], [3.55, 1.34, 3.89], [4.72, 6.89, 2.61], [0.29, 7.59, 1.18], [1.48, 4.18, 7.2], [5.57, 7.38, 6.36], [3.43, 7.66, 7.78], [4.77, 4.49, 2.79], [4.44, 0.88, 10.49], [9.49, 5.41, 4.24], [5.63, 0.35, 5.33], [10.47, 0.33, 5.69], [9.2, 7.25, 2.75], [9.92, 7.1, 5.66], [8.22, 3.34, 4.04], [10.81, 0.77, 0.63], [10.8, 3.51, 3.58], [2.6, 7.96, 2.75], [5.25, 5.9, 4.73], [5.2, 7.4, 0.1], [9.12, 6.96, 9.93], [0.98, 4.95, 5.02], [4.25, 5.43, 9.35], [8.3, 0.08, 1.41], [1.9, 0.0, 10.04], [5.81, 2.25, 3.91], [2.31, 3.55, 2.81], [1.82, 8.03, 9.93], [9.12, 4.56, 2.04]], "Fe": [[0.31, 5.84, 10.28], [6.36, 9.68, 10.75], [5.71, 5.28, 7.41], [3.27, 7.68, 5.28], [1.4, 6.82, 6.42], [7.54, 7.38, 4.5], [6.61, 8.14, 1.92], [0.68, 7.41, 3.94], [8.21, 2.28, 8.67], [3.83, 9.44, 9.95], [8.72, 4.54, 10.4], [5.62, 7.97, 8.68], [1.89, 9.33, 1.03], [7.55, 5.18, 5.64], [5.56, 5.22, 0.72], [7.9, 9.12, 8.96], [8.59, 8.64, 0.84], [9.72, 9.57, 7.35], [10.85, 7.57, 8.24]], "Zr": [[5.83, 3.3, 9.53], [2.62, 1.09, 1.41], [8.03, 7.12, 7.4], [7.98, 0.63, 4.28], [1.87, 9.76, 7.59], [10.54, 9.43, 10.16], [3.8, 3.65, 5.02], [5.6, 0.3, 2.16], [1.48, 1.95, 5.74], [5.41, 8.96, 4.2], [2.44, 3.24, 9.55], [10.46, 9.93, 2.81], [5.87, 0.13, 8.35], [0.33, 3.38, 0.9], [10.77, 1.31, 8.68], [6.95, 3.09, 1.76], [9.62, 3.17, 6.2], [6.52, 2.71, 6.42], [2.42, 10.1, 4.3], [2.81, 5.83, 0.89]]}}, "density": {"method": "The volume that VASP's r²SCAN gave after the learned potential's quench.", "known_error": "Against 31 measured amorphous metals it was 3% high on average, and its root-mean-square error in a change was 9%.", "g_per_cm3": 7.87}}